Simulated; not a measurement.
{"formula": "MgGaVO4", "space_group": "P4_122", "property": "Bader charges", "method": {"name": "r²SCAN+U (U = 1 eV on V), with Bader's analysis of the density", "program": "our DFT code", "known_error": "In our tests on over 100 crystals, our DFT code's and VASP's mean charges of an element differed by 0.01 e in the median, and by about 0.3 e at most, in perchlorates, where our DFT code's match a calculation with all the electrons."}, "notes": ["Sites are numbered by element in the order of the structure's list, and are given only where an element's atoms differ by 0.05 e or more.", "A Bader charge is not an oxidation state: in a salt it's usually smaller, and in an alloy it also counts how the atoms share the space.", "Our own script averages the atoms' charges, and gives any maximum of the density on a bond between two like atoms of a non-metal or metalloid to those atoms.", "The remaining notes are on the crystal's structure and ground state.", "In our tests on oxides, the gap in r²SCAN with a U missed measured ones by 0.5 eV on average, and was about as often too wide as too narrow.", "r²SCAN+U can choose the wrong magnetic order, or give one to a crystal that really has none."], "values": {"mean_charges_e": {"Mg": 1.75, "Ga": 1.93, "V": 1.94, "O": -1.41}, "charges_of_unlike_sites_e": {"O1": -1.43, "O2": -1.38}, "mean_basin_volumes_Å3": {"Mg": 4.4, "Ga": 8.8, "V": 7.7, "O": 12.8}}, "structure": {"cell": {"a": 5.863, "c": 8.391}, "sites": [["Mg", "4a", 0, 0.2485, 0], ["Ga", "4c", 0.2486, 0.2486, 0.375], ["V", "4b", 0.5, 0.2501, 0], ["O", "8d", 0.0127, 0.2567, 0.7522], ["O", "8d", 0.2555, 0.4904, 0.9956]], "relaxed_in": "r²SCAN+U (U = 1 eV on V)", "starting_structure": "a calculated one from the Open Quantum Materials Database"}, "ground_state": {"method": "r²SCAN+U", "program": "our DFT code", "energy_above_hull_meV_per_atom": 0, "magnetic_order": "antiferromagnetic"}, "run_times": {"this_property": ["Our DFT code, r²SCAN+U single point with Bader charges (28 atoms, 150 k-points, spin-polarised): 59 s on 16 vCPUs (AMD EPYC)."]}}